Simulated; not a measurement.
{"formula": "C6H10N6O4", "space_group": "P-1", "property": "orbital make-up of the electronic states", "method": {"name": "r²SCAN+rVV10, with Löwdin's projections of the states", "program": "our DFT code", "known_error": "In our tests on 61 crystals, our DFT code and VASP agreed within 0.05 eV on a centre and 1 point on a share nine times in ten, but another choice of orbitals often changes a share by 10 to 60% of itself, and typically moves a centre by 0.1 eV, or by 0.3 for an early metal's d and 0.7 for a metal's p."}, "notes": ["Our DFT code projects the states on free atoms' orbitals, made orthogonal by Löwdin's method, and our own script averages over energy, so counts and shares are approximate.", "A shell's centre is the mean energy of the middle 80% of its filled states, over all its element's atoms, and its marks are the means around their 10% and 90% points. Its count includes its share of the bonds, so a formally empty shell has one too.", "Energies are from the valence-band top, and states are counted down to −12 eV. A shell may have gaps between its marks, so its centre is a mean and needn't be a level. Weight in a distant band can pull a mark far out, and the centre too.", "The shares of the highest filled and the lowest empty state are means over any states that are degenerate with them. Those within 0.3 eV can differ, since a flatter band nearby can outweigh that state.", "The rest of the states lies in shells that aren't named, such as most elements' outer s, or in no orbital, as between the atoms.", "The remaining notes are on the crystal's structure and ground state.", "In a crystal of molecules, the gap in r²SCAN+rVV10 was typically 35 to 45% narrower than by G₀W₀ in our tests."], "caution": "Some of these results are doubtful; see the notes after them.", "values": {"filled_shells": {"C 2p": {"electrons_per_atom": 2.0, "centre_eV": -5.94, "lower_mark_eV": -9.5, "upper_mark_eV": -2.9}, "H 1s": {"electrons_per_atom": 0.5, "centre_eV": -7.07, "lower_mark_eV": -10.4, "upper_mark_eV": -3.6}, "O 2p": {"electrons_per_atom": 4.7, "centre_eV": -3.41, "lower_mark_eV": -7.9, "upper_mark_eV": -0.7}, "N 2p": {"electrons_per_atom": 4.0, "centre_eV": -4.72, "lower_mark_eV": -10.2, "upper_mark_eV": -0.4}}, "shares_within_0.3_eV_of_the_valence_band_top_percent": {"N 2p": 93, "O 2p": 5, "C 2p": 1, "the rest": 2}, "shares_within_0.3_eV_of_the_conduction_band_bottom_percent": {"C 2p": 54, "N 2p": 32, "O 2p": 4, "H 1s": 2, "the rest": 8}, "shares_of_the_highest_filled_state_percent": {"N 2p": 96, "O 2p": 1, "C 2p": 1, "the rest": 1}, "shares_of_the_lowest_empty_state_percent": {"C 2p": 51, "N 2p": 26, "O 2p": 8, "H 1s": 5, "the rest": 10}}, "structure": {"cell": {"a": 5.112, "b": 7.239, "c": 12.979, "alpha": 104.48, "beta": 95.85, "gamma": 105.57}, "sites": [["C", "2i", 0.0091, 0.1644, 0.1845], ["C", "2i", 0.0821, 0.7874, 0.9799], ["C", "2i", 0.2257, 0.672, 0.4443], ["C", "2i", 0.3012, 0.7356, 0.3465], ["C", "2i", 0.3455, 0.3797, 0.1221], ["C", "2i", 0.4571, 0.7147, 0.5386], ["H", "2i", 0.0836, 0.1132, 0.332], ["H", "2i", 0.0754, 0.7453, 0.4746], ["H", "2i", 0.1088, 0.5129, 0.4181], ["H", "2i", 0.2073, 0.7705, 0.1312], ["H", "2i", 0.2431, 0.0146, 0.7447], ["H", "2i", 0.2665, 0.4599, 0.7907], ["H", "2i", 0.3322, 0.436, 0.9201], ["H", "2i", 0.3414, 0.1473, 0.569], ["H", "2i", 0.4043, 0.3203, 0.2731], ["H", "2i", 0.4543, 0.9263, 0.0783], ["O", "2i", 0.1304, 0.6935, 0.2643], ["O", "2i", 0.3054, 0.1694, 0.4616], ["O", "2i", 0.3996, 0.6359, 0.6118], ["O", "2i", 0.4397, 0.1629, 0.647], ["N", "2i", 0.0542, 0.9182, 0.7378], ["N", "2i", 0.1729, 0.8762, 0.9045], ["N", "2i", 0.1729, 0.3392, 0.0299], ["N", "2i", 0.2612, 0.8301, 0.0704], ["N", "2i", 0.2697, 0.2917, 0.2001], ["N", "2i", 0.4045, 0.4919, 0.8595]], "relaxed_in": "r²SCAN+rVV10", "starting_structure": "a measured one from the Crystallography Open Database"}, "ground_state": {"method": "r²SCAN+rVV10", "program": "our DFT code", "energy_above_hull_meV_per_atom": 60, "magnetic_order": "none"}, "notes_on_the_results": {"notes": ["What a shell has below the lowest energy that is counted, as in the 2s bands of N, O and F, is left out, so its count can be short. That limit may run through a band here, so the marks and centres of H 1s and N 2p may depend on it.", "The remaining notes are on the crystal's structure and ground state.", "Its volume ends 7% smaller than in the measured structure from which it began. The calculation leaves out thermal and zero-point expansion."]}, "run_times": {"this_property": ["Our DFT code, r²SCAN+rVV10 single point with density of states (52 atoms, 60 k-points, 540-point k-mesh for the density of states): 1.8 min on 16 vCPUs (AMD EPYC)."]}}